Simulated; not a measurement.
{"formula": "Ba3MnFe2O8", "space_group": "P-3m1", "property": "effective masses", "method": {"name": "r²SCAN+U without spin–orbit coupling or phonons, as the bare bands' conductivity masses, averaged over each edge's carriers at 300 K", "program": "The DFT code and BoltzTraP2 26.3.1"}, "notes": ["A carrier's mass is the harmonic mean over directions.", "The distance to the next band is the least at one k-point, among the states within 0.1 eV of the edge.", "The moments are held in their order, which a real crystal may have lost at 300 K. Another order, even of nearly the same energy, can halve or double a heavy mass.", "Values are capped at 50 mₑ. A heavier mass is only rough, and the interpolation's noise can make it far too light.", "These masses can depend strongly on the U, and with the same U two codes differed by a quarter in one of our tests. Real carriers in such a crystal may hop as small polarons, which are left out.", "The remaining notes are on the crystal's structure and ground state.", "In our tests on oxides, the gap in r²SCAN with a U missed measured ones by 0.5 eV on average, and was about as often too wide as too narrow.", "r²SCAN+U can choose the wrong magnetic order, or give one to a crystal that really has none."], "caution": "Some of these results are doubtful; see the notes after them.", "structure": {"cell": {"a": 5.696, "c": 7.387}, "sites": [["Ba", "1a", 0, 0, 0], ["Ba", "2d", "1/3", "2/3", 0.341], ["Mn", "1b", 0, 0, 0.5], ["Fe", "2d", "1/3", "2/3", 0.7667], ["O", "2d", "1/3", "2/3", 0.0065], ["O", "6i", 0.1588, 0.8412, 0.6602]], "relaxed_in": "r²SCAN+U (U = 1.7 eV on Mn and 2.5 eV on Fe)", "starting_structure": "a calculated one from the Alexandria database"}, "values": {"electron_mass_mₑ": 3.0, "electron_masses_by_direction_mₑ": {"in the ab plane": 2.0, "along c": "over 50"}, "electron_density_of_states_mass_mₑ": 5.7, "effective_density_of_conduction_states_at_300_K_per_cm3": 3.4e+20, "distance_to_the_next_conduction_band_of_its_spin_eV": 0.29, "hole_mass_mₑ": 5.1, "hole_masses_by_direction_mₑ": {"in the ab plane": 4.7, "along c": 6.3}, "hole_density_of_states_mass_mₑ": 7.9, "effective_density_of_valence_states_at_300_K_per_cm3": 5.6e+20, "distance_to_the_next_valence_band_of_its_spin_eV": 0.0}, "ground_state": {"method": "r²SCAN+U", "program": "dft", "energy_above_hull_meV_per_atom": 81, "magnetic_order": "antiferromagnetic"}, "notes_on_the_results": {"notes": ["Electrons: 2.05 mₑ in the ab plane and 69 along c, with a harmonic mean of 3.03. Their density-of-states mass, with all bands and valleys, is 5.73 mₑ. At the edge's own wavevector, the next band of its spin lies 0.52 eV higher. Among the states within 0.1 eV of the edge, that vertical distance falls to about 0.29 eV.", "The magnetic cell is twice as large as the crystal's primitive cell. That folds the bands, so the next band can be the same one, brought from another wavevector."], "on_the_method": {"known_error": "We have no test on magnets or on bands as narrow as its electrons' and holes', whose masses depend strongly on the functional and the U, and whose real carriers often hop as small polarons."}}, "run_times": {"this_property": ["r²SCAN+U single point with band energies, 6 runs (28 atoms, 144 k-points, spin-polarised): from 13 s (bands at 19 k-points) to 2.7 min (bands at 320 k-points) on 16 vCPUs (AMD EPYC), summing to 7.8 min.", "BoltzTraP2, band interpolation and Boltzmann transport (28 atoms, 12 bands, 301 irreducible k-points): 4 s on 4 vCPUs (Intel Xeon).", "Together these used 2.1 vCPU-hours."]}}